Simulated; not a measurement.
{"formula": "MnSbO", "space_group": "P4/nmm", "property": "electric field gradients and quadrupole couplings", "method": {"name": "r²SCAN+rVV10", "program": "dft", "known_error": "In our tests on 74 crystals, none a known magnet or with a U, 83 quadrupole couplings lay typically 10% from the measured ones, but small ones can be far off, and in four salts with nearly degenerate d orbitals Fe's Mössbauer splittings were mostly 1.6 to 3 times too large."}, "notes": ["The gradients are for atoms at rest. Vzz is the tensor's principal value of largest size. A coupling is the size of eQVzz/h, for the isotope's tabulated quadrupole moment Q (Stone, IAEA, INDC(NDS)-0833, 2021).", "Spin–orbit coupling is left out, which can move the gradients at and beside Sb. In our tests it moved some heavy elements' by next to nothing, and Bi's in Bi₂Se₃ by over half.", "The gradients are those of the magnetic state, whose order, uneven filling of the orbitals or slight distortion can give a site a gradient or an asymmetry that the structure's symmetry forbids. Where it makes a site's atoms differ, the largest is given. An NQR line leaves out the hyperfine field of that order, which would split it.", "The remaining notes are on the crystal's structure and ground state.", "Without a U, r²SCAN+rVV10 can turn an insulating oxide or halide with moments into a metal.", "r²SCAN+rVV10 can give a metal moments that are too large, or that the real one lacks, and can choose the wrong order.", "r²SCAN's large moments on Mn made several metals' volumes over 5% too large in our tests."], "caution": "Some of these results are doubtful; see the notes after them.", "values": {"sites": {"Mn": {"Vzz_1e21_V_per_m2": 6.28, "asymmetry": 0.0, "isotope": "55Mn", "quadrupole_coupling_size_MHz": 50.1, "highest_NQR_line_MHz": 15.0}, "Sb": {"Vzz_1e21_V_per_m2": -27.1, "asymmetry": 0.06, "Vzz_axis": "along c (towards a neighbouring Mn)", "isotope": "121Sb", "quadrupole_coupling_size_MHz": 356, "highest_NQR_line_MHz": 107}, "O": {"Vzz_1e21_V_per_m2": -4.6, "asymmetry": 0.0, "isotope": "17O", "quadrupole_coupling_size_MHz": 2.85, "highest_NQR_line_MHz": 0.854}}}, "structure": {"origin_choice": 2, "cell": {"a": 3.969, "c": 7.384}, "sites": [["Mn", "2c", 0.25, 0.25, 0.0497], ["Sb", "2c", 0.25, 0.25, 0.4343], ["O", "2a", 0.75, 0.25, 0]], "relaxed_in": "r²SCAN+rVV10", "starting_structure": "a calculated one, made by putting other elements into a structure from the Materials Project or the Crystallography Open Database and relaxing it with the learned potential PET-OMat"}, "ground_state": {"method": "r²SCAN+rVV10", "program": "dft", "energy_above_hull_meV_per_atom": 142, "magnetic_order": "antiferromagnetic"}, "notes_on_the_results": {"notes": ["By Löwdin's projections, Sb's p orbital along the axis of Vzz holds 1.37 electrons, and the two across it 0.99 each on average. These counts move charge from anions to cations, so they compare only between sites with like neighbours, and to about 0.03 electron. In our tests such counts followed large changes of a gradient, but not always those of about 10%.", "At Mn and O, a coarser mesh of k-points may change the gradient by up to a quarter, or by 0.04 × 10²¹ V/m² where it is small.", "The remaining notes are on the crystal's structure and ground state.", "The crystal's relaxation moved far from the starting structure.", "The crystal's relaxation began in space group Pmn2_1 with 6 atoms in the primitive cell, and ended within 0.03 Å of the higher symmetry of space group P4/nmm.", "The crystal's strongest bonds, judged by their lengths, formed layers before its relaxation, and now form a three-dimensional network."]}, "run_times": {"this_property": ["r²SCAN+rVV10 single point with electric field gradients, 2 runs (12 atoms, spin-polarised): 57 s (420 k-points) and 88 s (792 k-points) on 16 vCPUs (AMD EPYC).", "r²SCAN+rVV10 single point (12 atoms, 420 k-points, spin-polarised): 69 s on 16 vCPUs (AMD EPYC).", "Together these used 57 vCPU-minutes."]}}